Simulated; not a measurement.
{"formula": "BaMgAl", "space_group": "C2/m", "property": "orbital make-up of the electronic states", "method": {"name": "r²SCAN, with Löwdin's projections of the states", "program": "our DFT code", "known_error": "In our tests on 61 crystals, our DFT code and VASP agreed within 0.05 eV on a centre and 1 point on a share nine times in ten, but another choice of orbitals often changes a share by 10 to 60% of itself, and typically moves a centre by 0.1 eV, or by 0.3 for an early metal's d and 0.7 for a metal's p."}, "notes": ["Our DFT code projects the states on free atoms' orbitals, made orthogonal by Löwdin's method, and our own script averages over energy, so counts and shares are approximate.", "A shell's centre is the mean energy of the middle 80% of its filled states, over all its element's atoms, and its marks are the means around their 10% and 90% points. Its count includes its share of the bonds, so a formally empty shell has one too.", "Energies are from the Fermi level, and states are counted down to −17 eV. A shell may have gaps between its marks, so its centre is a mean and needn't be a level. Weight in a distant band can pull a mark far out, and the centre too.", "Densities of states are of both spins, and are converged to about 5%, except beside narrow peaks and in dips. Those at the Fermi level are averaged over about 0.1 eV, so beside a steep edge they take in its tail.", "The rest of the states lies in shells that aren't named, such as most elements' outer s, or in no orbital, as between the atoms. Most metals' empty p shells aren't projected on, so their neighbours' counts and shares take in part of that weight.", "The empty d shell of Ba is projected on for the shares, and not for the counts.", "The d shell of Ba is wide enough to take in part of the neighbours' states, so its weight at the Fermi level can be too high.", "These states are calculated without spin–orbit coupling, which would split Ba 5p."], "caution": "The crystal's structure or ground state is in some doubt; see the notes after the results.", "structure": {"cell": {"a": 14.144, "b": 4.469, "c": 6.545, "beta": 99.4}, "sites": [["Ba", "4i", 0.1185, 0, 0.3439], ["Mg", "4i", 0.4085, 0, 0.1407], ["Al", "4i", 0.2251, 0, 0.8839]], "relaxed_in": "r²SCAN", "starting_structure": "a calculated one from the Alexandria database"}, "values": {"filled_shells": {"Ba 5p": {"electrons_per_atom": 6.0, "centre_eV": -14.05, "lower_mark_eV": -14.2, "upper_mark_eV": -13.9}, "Al 3p": {"electrons_per_atom": 3.1, "centre_eV": -1.77, "lower_mark_eV": -5.0, "upper_mark_eV": -0.3}}, "states_at_the_fermi_level_per_eV_per_atom": 0.66, "mean_states_per_eV_per_atom_in_ranges_from_the_fermi_level": {"−1.5 to 0 eV": 0.69, "−0.3 to 0 eV": 0.86, "0 to 0.3 eV": 0.56, "0 to 1.5 eV": 0.55}, "shares_at_the_fermi_level_percent": {"Ba 5d": 44, "Al 3p": 33, "the rest": 23}, "states_at_the_fermi_level_per_eV_per_atom_of_its_element": {"Ba 5d": 0.86, "Al 3p": 0.65}}, "ground_state": {"method": "r²SCAN", "program": "our DFT code", "energy_above_hull_meV_per_atom": 90, "magnetic_order": "ferromagnetic", "kind_of_order_is_decided_in_this_method": false}, "notes_on_the_results": {"notes": ["Within 1.5 eV of the Fermi level the density of states, per eV and atom and averaged over about 0.1 eV, is highest (0.88) at −0.15 eV. It stays above half of that from −1.38 to +1.08 eV. Within 1.5 eV of the Fermi level it is lowest (0.35) at +1.20 eV.", "The remaining notes are on the crystal's structure and ground state.", "The magnetic order is undecided, since the lowest states are too close to rank with confidence. DFT often gives a metal weak moments that the real one lacks, so this one's may not be real."]}, "run_times": {"this_property": ["Our DFT code, r²SCAN single point with density of states, 2 runs (6 atoms, 384 k-points, 2,560-point k-mesh for the density of states, spin-polarised): 77 s to 2.1 min each on 16 vCPUs (Intel Xeon).", "Of these, the runs added for the analysis of the shells (methods run: r²SCAN) used 34 vCPU-minutes.", "Of these, the runs added for the analysis of the Fermi level (methods run: r²SCAN) used 21 vCPU-minutes.", "A calculation may also rest on runs that weren't added for it."]}}